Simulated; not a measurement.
{"formula": "P2Te4O13", "space_group": "P2_1/c", "property": "large polarons", "method": {"name": "r²SCAN+rVV10, by Fröhlich's model and Feynman's solution of it, from the band masses, the Born charges and the vibrations at Γ, with the response to a field in r²SCAN", "program": "dft", "known_error": "In our tests on six simple semiconductors and halides, the electrons' coupling lay within 20% of the value that follows from measurements in five (listed by Devreese, arXiv:cond-mat/0004497) and was half of it in CuCl (whose measured phonon we took from memory), and holes, edges of d or f bands and compounds of Pb, Bi or Po weren't tested."}, "notes": ["Spin–orbit coupling is left out. Where an edge is made of the levels of Te, other than s levels, it can change that carrier's mass severalfold, and the other values change with the mass.", "Masses are in electron masses, at the polar phonons' energy from each band edge, and α is the Fröhlich coupling. The model leaves out short-range forces, which can trap a carrier whatever its α.", "Here k is in the reciprocal vectors of the cell that is given.", "The remaining notes are on the crystal's structure and ground state.", "The gap in r²SCAN+rVV10 is typically 20 to 30% too narrow, by our tests."], "values": {"electron_frohlich_coupling": 6.83, "electron_polaron_binding_meV": null, "electron_polaron_mass_m_e": null, "hole_frohlich_coupling": 4.62, "hole_polaron_binding_meV": 292, "hole_polaron_mass_m_e": null, "mean_longitudinal_polar_phonon_meV": 59}, "structure": {"cell": {"a": 11.198, "b": 4.645, "c": 22.442, "beta": 117.17}, "sites": [["P", "4e", 0.1365, 0.2425, 0.4426], ["P", "4e", 0.3025, 0.2184, 0.1775], ["Te", "4e", 0.0091, 0.6916, 0.8106], ["Te", "4e", 0.1821, 0.737, 0.5598], ["Te", "4e", 0.3491, 0.7009, 0.925], ["Te", "4e", 0.4778, 0.1979, 0.8491], ["O", "4e", 0.0113, 0.0642, 0.3982], ["O", "4e", 0.0414, 0.6677, 0.2346], ["O", "4e", 0.1057, 0.1291, 0.9982], ["O", "4e", 0.1653, 0.0208, 0.9042], ["O", "4e", 0.182, 0.0141, 0.1292], ["O", "4e", 0.194, 0.5615, 0.8473], ["O", "4e", 0.2585, 0.0398, 0.4794], ["O", "4e", 0.2702, 0.1856, 0.7322], ["O", "4e", 0.3073, 0.0259, 0.6334], ["O", "4e", 0.3505, 0.5921, 0.5721], ["O", "4e", 0.4036, 0.6558, 0.3555], ["O", "4e", 0.4349, 0.0536, 0.203], ["O", "4e", 0.4353, 0.1551, 0.4246]], "relaxed_in": "r²SCAN+rVV10", "starting_structure": "a measured one from the Crystallography Open Database"}, "ground_state": {"method": "r²SCAN+rVV10", "program": "dft", "energy_above_hull_meV_per_atom": 0, "magnetic_order": "none"}, "notes_on_the_results": {"notes": ["ε∞ is 4.08 and ε₀ is 16.8, and 1/ε∞ − 1/ε₀, as a mean over directions, is 0.185. The longitudinal polar modes that screen most lie between 27 and 132 meV. One mean stands for them only roughly.", "Electrons, at the zone-boundary point k = (0.5, 0, 0): the conductivity mass is 6.2, and α uses ⟨√m⟩² = 5.4. Summed over the polar modes, α is 6.83, and with a mean phonon of 60 meV the length √(ħ/2mω) is 3.4 Å. The polaron is bound by 469 meV, and its mass is 130. With the band's anisotropy, the coupling adds to the polaron's mass, to first order, as α = 8.74 would in a round band. By direction and band, the masses run from about 1.7 to 18 or more, so one mass stands for them only roughly. The polaron's binding and mass count as no value, since so strongly coupled a carrier may well trap itself and hop, which a large polaron's model doesn't describe.", "Holes, at the zone-boundary point k = (0.5, 0, 0): the conductivity mass is 3.0, and α uses ⟨√m⟩² = 2.4. Summed over the polar modes, α is 4.62, and with a mean phonon of 59 meV the length √(ħ/2mω) is 5.1 Å. The polaron is bound by 292 meV, and its mass is 10. So heavy a carrier, with so short a length, may really be a small polaron, which this model doesn't describe. The band is no ellipsoid, and by a rough estimate its warping could change the polaron's mass by over a fifth. So the polaron's mass counts as no value.", "Each band within 0.12 eV of an edge is calculated out to 0.4 Å⁻¹ from it, and interpolated smoothly between the calculated directions. The conductivity mass is from the carriers' mean squared speed in those bands, by Boltzmann's weights. Their kT is set to two fifths of the phonons' energy, so that a parabolic band's current would be carried at that energy.", "For the coupling and the range of masses, a band is taken as a parabola in each direction, which understates α and the polaron's mass where it flattens further out. Where it doesn't reach the phonons' energy, the parabola is fitted where it comes nearest to that, and is rough. In the coupling, a split-off band counts by its Boltzmann factor at 300 K, or is left out if it's over 0.04 eV away and flat in some direction. A polaron's mass is the conductivity mass times the factor that Feynman's whole solution gives for the ellipsoid that best fits its band."]}, "run_times": {"this_property": ["r²SCAN+rVV10 finite-difference Γ-point phonons with their ground state (76 atoms, 10 k-points): 48 min on 16 vCPUs (Intel Xeon).", "r²SCAN DFPT permittivity and Born charges with their ground state (76 atoms, 10 k-points, further k-points of its own for the field's response): 2.8 min on 16 vCPUs (Intel Xeon 6975P-C).", "r²SCAN+rVV10 single point with band energies (76 atoms, 10 k-points, bands at 105 k-points): 2.3 min on 16 vCPUs (Intel Xeon).", "Together these used 14 vCPU-hours."]}}